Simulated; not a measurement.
{"formula": "Sr4P2Se", "space_group": "Fd-3m", "property": "band gap under pressure", "method": {"name": "r²SCAN+rVV10, from cells of slightly less and more volume with the shape and atoms relaxed, at 0 K", "program": "dft", "known_error": "In our tests of r²SCAN on nine mostly stiff crystals without moments, the gap's dE/d ln V was on average 1.0 eV from the measured one and its dE/dP 7 meV per GPa, though a soft crystal's error per GPa can be many times that."}, "notes": ["The remaining notes are on the crystal's structure and ground state.", "The gap in r²SCAN+rVV10 is typically 20 to 30% too narrow, by our tests."], "caution": "Some of these results are doubtful; see the notes after them.", "values": {"gap_slope_with_pressure_meV_per_GPa": 7.0, "gap_slope_with_log_volume_eV": -0.24, "least_direct_gap_slope_with_log_volume_eV": -0.31, "hydrostatic_bulk_modulus_GPa": 34.9}, "structure": {"origin_choice": 2, "cell": {"a": 12.725}, "sites": [["Sr", "32e", 0.2363, 0.2363, 0.2363], ["P", "16c", 0, 0, 0], ["Se", "8b", 0.375, 0.375, 0.375]], "relaxed_in": "r²SCAN+rVV10", "starting_structure": "a calculated one from the Alexandria database"}, "ground_state": {"method": "r²SCAN+rVV10", "program": "dft", "energy_above_hull_meV_per_atom": 95, "band_gap_eV": 1.39, "magnetic_order": "none"}, "notes_on_the_results": {"notes": ["With 2% less and more volume (steps of 0.02 in ln V), and the shape and atoms relaxed, the pressure changes by +0.73 and −0.67 GPa, which is a bulk modulus of 34.9 GPa.", "The r²SCAN+rVV10 gap changes by +4 meV when squeezed and by −5 meV when stretched, so dE/d ln V is −0.24 eV and dE/dP is 7.0 meV per GPa.", "The least direct gap changes by +6 meV when squeezed and by −7 meV when stretched, so its dE/d ln V is −0.31 eV and its dE/dP is 9.0 meV per GPa.", "A slope of under 1 eV in the volume is within the method's error, so even its sign is unsure."]}, "run_times": {"this_property": ["r²SCAN+rVV10 relaxation in a fixed cell, 3 runs (14 atoms, 5×5×5 k-mesh): from 7 s (1 step) to 23 s (3 steps) on 16 vCPUs (Intel Xeon), summing to 39 s.", "r²SCAN+rVV10 single point with band energies, 3 runs (14 atoms, bands at 9 k-points): from 13 s (3×3×3 k-mesh) to 14 s (16 k-points) on 4 vCPUs (Intel Xeon), summing to 40 s.", "Together these used 13 vCPU-minutes."]}}